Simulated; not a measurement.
{"material": "amorphous Zn₇₁Sn₂₉ oxide", "nominal_atomic_percent": {"O": 56.33, "Sn": 12.66, "Zn": 31.0}, "how_its_cells_were_made": "The learned potential PET-MAD-S 1.6 cooled 6 melts of about 102 atoms (starting temperature 3100 to 3600 K) at 68 to 79 K/ps, with its pressure corrected to DFT's, to 45% of their starting temperature, and then to 300 K in a few ps. VASP, in r²SCAN+rVV10 without spin, then relaxed each glass's atoms and volume at 0 K. Springs kept the hot anions from pairing. So fast a quench leaves more disorder than a real glass has, and the composition may really crystallise or unmix.", "cell": "Number 1 of 6. One cell's values scatter about the glass's.", "atoms_in_the_cell": {"O": 57, "Sn": 13, "Zn": 31}, "structure": {"method": "A learned potential's quench, last relaxed in r²SCAN+rVV10 by our DFT code.", "cubic_cell_side_angstrom": 10.688, "positions_angstrom": {"O": [[4.45, 8.84, 8.11], [8.99, 2.63, 0.48], [0.44, 4.13, 9.14], [10.41, 6.52, 9.97], [3.8, 2.75, 4.18], [2.03, 0.96, 4.89], [10.62, 6.5, 2.82], [6.3, 1.82, 9.39], [3.12, 8.77, 5.07], [3.6, 5.34, 3.16], [6.34, 9.44, 9.89], [3.63, 0.71, 7.69], [1.13, 1.71, 9.71], [0.96, 9.02, 1.46], [2.33, 5.24, 0.77], [8.52, 8.81, 2.38], [6.95, 2.29, 4.72], [3.77, 0.13, 10.32], [0.72, 1.13, 2.12], [10.1, 5.65, 6.55], [9.42, 10.35, 0.27], [2.44, 6.25, 7.92], [2.09, 3.21, 6.81], [7.1, 7.12, 7.48], [4.82, 3.35, 6.67], [10.16, 2.62, 5.8], [8.38, 10.44, 5.52], [8.97, 1.02, 2.94], [7.6, 7.55, 0.19], [6.28, 5.46, 4.1], [5.55, 8.46, 2.72], [7.48, 4.18, 6.8], [0.66, 0.04, 7.01], [8.55, 7.54, 5.14], [9.02, 9.04, 8.16], [8.05, 4.7, 9.27], [1.45, 5.82, 4.78], [3.54, 3.69, 9.42], [6.15, 8.5, 5.38], [9.27, 1.85, 8.25], [6.34, 0.39, 1.55], [5.5, 5.58, 1.22], [8.98, 3.98, 3.49], [0.35, 3.94, 1.17], [6.5, 10.43, 7.36], [1.48, 9.12, 9.24], [4.36, 5.91, 6.13], [8.43, 5.31, 1.24], [0.07, 9.22, 4.05], [3.1, 7.81, 0.17], [4.78, 0.35, 5.19], [1.12, 3.42, 3.49], [0.85, 8.03, 6.31], [3.2, 2.62, 1.34], [6.28, 3.01, 1.94], [3.39, 0.07, 2.45], [5.09, 5.95, 9.16]], "Sn": [[8.44, 3.44, 5.3], [10.01, 2.63, 2.36], [1.95, 3.42, 10.5], [9.65, 4.63, 10.49], [10.45, 7.05, 4.86], [3.55, 1.89, 6.06], [3.96, 4.79, 7.84], [1.4, 9.82, 5.37], [10.12, 10.09, 2.21], [5.24, 0.11, 8.9], [2.4, 1.76, 3.07], [7.76, 8.89, 6.65], [1.6, 5.3, 2.7]], "Zn": [[0.56, 5.88, 8.17], [4.73, 4.37, 4.8], [9.88, 1.19, 9.98], [6.55, 9.1, 1.14], [5.89, 7.74, 8.93], [4.56, 3.96, 1.91], [7.01, 1.43, 3.02], [8.39, 9.07, 9.96], [7.54, 2.91, 8.36], [7.12, 1.95, 0.43], [0.47, 2.59, 7.84], [7.34, 8.53, 3.82], [0.98, 7.74, 0.06], [0.95, 3.96, 5.45], [2.7, 6.94, 5.92], [4.42, 9.71, 3.71], [3.96, 6.1, 0.13], [4.61, 9.4, 6.32], [6.21, 6.51, 5.78], [2.98, 7.92, 8.88], [9.57, 0.79, 6.6], [5.07, 6.63, 2.86], [9.02, 7.1, 1.6], [0.16, 9.01, 7.95], [6.63, 0.76, 5.75], [2.77, 9.56, 0.95], [6.86, 5.75, 10.52], [8.44, 5.72, 7.59], [2.2, 0.26, 9.0], [4.57, 1.06, 1.13], [7.24, 4.6, 2.59]]}}, "density": {"method": "The volume that VASP's r²SCAN+rVV10 gave after the learned potential's quench.", "known_error": "It was 4% from the measured density (root mean square) in 45 oxide glasses and dense films.", "g_per_cm3": 6.09}, "thermal_conductivity": {"method": "Calculated by the harmonic theory of Allen and Feldman, in r²SCAN+rVV10 without spin, by our plane-wave PAW DFT code. That relaxed the cell's atoms again at its volume, to 0.003 eV/Å, and found its force constants by perturbation theory, at 500 eV and Γ. They were interpolated to 4×4×4 wavevectors, with the long-ranged forces of the Born charges. A mode's diffusivity sums its couplings to the others by the heat flux, and we gave that sum's delta function a Gaussian's standard deviation of 0.97 meV, which is four spacings of the lower half of the modes. The modes have Bose–Einstein statistics, and the structure is frozen at every temperature. Anharmonicity, the long free paths of sound waves, any electrons' heat and a film's interfaces are left out.", "known_error": "It usually reads low, and it failed its check on films. For about 55 bulk oxide glasses at room temperature, it gave a median 0.8 of the measured value, and 0.65 to 1.1 for eight in ten. About a quarter of those were measured as diffusivities, which we multiplied by our own heat capacities. For 19 oxide and nitride films the median was 0.8 too, but that range was 0.5 to 1.6, and it predicted the changes between one laboratory's films no better than assuming none. In–Zn and In–Ga–Zn oxides read 0.45 to 0.75, and no oxide of Hf or Zr could be checked. Other temperatures are nearly unchecked, and the cold values can be much lower still, as Si₃N₄'s was at 100 K.", "at_300_k_w_per_m_k": 0.81, "along_x_y_and_z_at_300_k_w_per_m_k": [0.797, 0.798, 0.835], "by_temperature_w_per_m_k": {"100 K": 0.455, "150 K": 0.599, "200 K": 0.697, "250 K": 0.764, "300 K": 0.81, "400 K": 0.865, "500 K": 0.894, "600 K": 0.912}}, "dielectric_response": {"method": "Perturbation theory in r²SCAN+rVV10 by our DFT code, on a shifted 2×2×2 mesh, with the ions' part from the harmonic modes at Γ. One soft mode can dominate that part in a cell.", "known_error": "These weren't themselves checked against measurements. In 356 oxide cells both constants were a median 2% above those of a method in VASP, whose static constant erred by about 25% against measured oxides. That one was 1.6 to 1.8 times too high for five of nine films with much La or Zr, and only 0.4 to 0.6 of the four highest measured constants, those of Nb₂O₅, SrTa₂O₆, LaLuO₃ and a bismuth borate.", "electronic_dielectric_constant": 4.4, "static_dielectric_constant": 14.9, "mean_born_charges_e": {"O": -2.07, "Sn": 3.96, "Zn": 2.15}}, "run_times": ["r²SCAN+rVV10 relaxation, perturbation theory with a field and Allen–Feldman sums in our DFT code (101 atoms): 793 s on 16 vCPUs (AMD EPYC)."]}